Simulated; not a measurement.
{"formula": "LaY9Sc2", "space_group": "P4/mmm", "property": "altermagnetism and spin splitting", "method": {"name": "r²SCAN", "program": "dft", "known_error": "Its classing of a given order agreed with a second analysis for all 137 antiferromagnets in our tests, so it is as sure as the calculated order and structure."}, "caution": "The crystal's structure or ground state is in some doubt; see the notes after the results.", "structure": {"cell": {"a": 5.059, "c": 15.195}, "sites": [["La", "1a", 0, 0, 0], ["Y", "1c", 0.5, 0.5, 0], ["Y", "2e", 0, 0.5, 0.5], ["Y", "2h", 0.5, 0.5, 0.3391], ["Y", "4i", 0, 0.5, 0.1769], ["Sc", "2g", 0, 0, 0.3367]], "relaxed_in": "r²SCAN", "starting_structure": "a calculated one from the Alexandria database"}, "values": {"is_altermagnet": false, "largest_spin_moment_within_a_sphere_μB": 0.39}, "ground_state": {"method": "r²SCAN", "program": "dft", "energy_above_hull_meV_per_atom": 76, "magnetic_order": "antiferromagnetic"}, "notes_on_the_results": {"notes": ["In the calculated order, spins are opposed in all of the Y1–Y1 pairs at 5.06 Å and in none at 7.15 Å. An element's sites are numbered as they come in the structure. The real crystal's pattern can be another.", "It isn't an altermagnet, since a translation takes one spin's atoms to the other's, which makes the two spins' bands the same at every k-point. None of the orders that were searched is one.", "The remaining notes are on the crystal's structure and ground state.", "DFT often gives a metal weak moments that the real one lacks, so this one's may not be real.", "In its magnetic order, a distortion shifts atoms by up to 0.02 Å, which is averaged out in the structure that is given."]}}